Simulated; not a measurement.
{"material": "P2₁/m NbSe₃(001) on P6₃/mmc Tl(10-11)", "family": "joints between two conductors", "design": {"substrate": "Tl", "film": "NbSe3", "fit": 1}, "method": "One abrupt interface between two stoichiometric slabs in vacuum, at 0 K, with the film strained to the substrate. Indices are on the axes of each space group's standard setting. Each crystal was relaxed beforehand in r²SCAN+rVV10 in VASP. The learned potential PET-MAD ranked its faces and endings, and with D3 chose the arrangement, and but for magnetic metals and some other magnets set the film's thinning and inner displacements and each slab's far face, which DFT holds as they are. r²SCAN+rVV10 in our DFT code (PAW, 480 eV, dipole correction) relaxed up to 6 Å on each side of the interface, and the same atoms of each slab alone, for up to three pairs of endings. The values are those of the pair with the highest work of separation less the cost of its two cuts, which is the potential's less what the bare slabs gain in DFT.", "check_against_measurements": {"summary": "The works were compared with published values for 30 pairs. The 6 pairs of solid elements, whose values rest on estimated surface energies, were 0.27 J/m² off (root mean square), but the 24 of a metal on a carbide, nitride or boride, mostly measured as liquid drops and then raised by 28% (the median by which the solid metals' calculated surface energies exceed their liquids' measured surface tensions), were 1.3 J/m² too high on average, and their differences hardly beat predicting none (1.15 against 1.26 J/m²). The work functions of 41 faces, nearly all of elements, were 0.31 eV off, and 0.11 eV too low on average. Works between other compounds, and the distance, are unchecked. About a fifth of the library was added after this comparison: most of its magnets, ordered alloys and semimetals, every crystal of over 24 atoms, and those with Pr, Nd or a noble gas.", "properties": {"work of separation": {"bar": "missed, with an error in a change of 1.18 J/m², against a bar of 0.45 and 1.44 for predicting no change", "least_change_taken_as_resolved": "1.45 J/m²"}, "contact potential": {"bar": "missed, with an error in a change of 0.41 eV, against a bar of 0.30 and 0.82 for predicting no change", "least_change_taken_as_resolved": "0.45 eV"}}}, "warnings": ["Nothing tests how far the two crystals would react in time, or whether this interface could be grown. Other faces, endings or oxygen contents can give very different values."], "substrate": {"formula": "Tl", "space_group": "P6_3/mmc", "lattice_lengths_A": [3.499, 3.499, 5.533], "face": "(10-11)", "cells_in_the_ending": 1, "outer_planes_before_relaxing": "Tl, Tl at 0.4 Å, Tl at 2.7 Å", "bare_work_function_eV": 3.61}, "film": {"formula": "NbSe3", "space_group": "P2_1/m", "lattice_lengths_A": [10.082, 3.496, 15.575], "face": "(001)", "cells_in_the_ending": 1, "outer_planes_before_relaxing": "Se, Se₂ at 0.5 Å, Nb at 1.0 Å, Nb at 2.3 Å", "on_the_relaxed_bare_face": "each element's outermost atom lies at a depth of 0.0 Å for Se and 1.4 Å for Nb", "note": "The lattice lengths are the unstrained crystal's, and the bare levels the strained film's.", "bare_work_function_eV": 5.29}, "fit": "3 cells of NbSe₃(001) on 5 of Tl(10-11), with [010] along [4-51-3], in 110.4 Å² and 122 atoms; the film is strained by +3.3% and +1.0% in the plane and −0.9% along its normal", "values": {"work_of_separation_J_per_m2": 0.74, "shortest_distance_across_A": 2.95, "contact_potential_eV": 1.68}, "standard_errors": {}, "definitions": {"work_of_separation_J_per_m2": "The energy to part the interface into two relaxed slabs, with the film still strained.", "shortest_distance_across_A": "The shortest distance between an atom of the substrate and one of the film.", "contact_potential_eV": "The film's work function less the substrate's, on the bare faces that join."}, "search": ["the learned potential PET-MAD, with D3's dispersion, relaxed 32 placings of 2 pairs of endings, and has a work of separation of 0.82 J/m² for this one", "Tl ends, before relaxing and in one cell of its face, in Tl, Tl at 0.4 Å, Tl at 2.7 Å", "NbSe₃ ends, before relaxing and in one cell of its face, in Se, Se₂ at 0.5 Å, Nb at 1.0 Å, Nb at 2.3 Å"], "other_endings": ["in the same DFT with NbSe₃ ending in Se₃, Nb at 0.8 Å, Nb at 2.0 Å, Se₃ at 2.6 Å, which ranks 0.05 J/m² behind: contact potential +0.92 eV and work of separation 0.69 J/m², with a bare work function of 4.52 eV for NbSe₃ and Se–Tl nearest across (its joined cell's furthest atom, of Se, moved 1.22 Å; less sure, for a rearranged joined cell)"], "bonding": "shortest distance across 2.95 Å (Se–Tl, the film's atom first); contacts within 1.17 times their covalent radii and 0.7 Å of both atoms' shortest: Se–Tl 1.8 per nm² at 2.95–3.06 Å, Nb–Tl 0.9 per nm² at 3.24 Å", "structure": {"cell_A": [[-8.747, -6.308, 0.0], [8.747, -6.308, 0.0], [0.0, 0.0, 40.32]], "symbols": "Tl Tl Tl Tl Tl Tl Tl Tl Tl Tl Tl Tl Tl Tl Tl Tl Tl Tl Tl Tl Tl Tl Tl Tl Tl Tl Tl Tl Tl Tl Tl Tl Tl Tl Tl Tl Tl Tl Tl Tl Tl Tl Tl Tl Tl Tl Tl Tl Tl Tl Se Se Se Nb Nb Se Se Se Se Se Se Nb Nb Se Se Se Se Se Se Nb Nb Se Se Se Se Se Se Nb Nb Se Se Se Se Se Se Nb Nb Se Se Se Se Se Se Nb Nb Se Se Se Se Se Se Nb Nb Se Se Se Se Se Se Nb Nb Se Se Se Se Se Se Nb Nb Se Se Se", "substrate_atoms": 50, "positions_from_the_learned_potential_A": [[-5.23, -4.96, 7.1], [3.51, -7.95, 7.47], [-3.48, -3.59, 9.78], [5.25, -6.51, 10.17], [3.5, -8.49, 12.38], [-3.5, -5.09, 12.82], [5.15, -7.2, 15.1], [3.35, -10.13, 15.47], [-3.53, -6.07, 17.89], [-3.77, -2.8, 18.29], [-1.73, -4.96, 7.1], [-1.74, -1.65, 7.47], [0.01, -3.59, 9.78], [-0.0, -0.2, 10.17], [-1.75, -2.18, 12.38], [-0.0, -5.09, 12.82], [0.1, -0.87, 15.05], [-1.86, -3.78, 15.47], [-0.28, -5.56, 18.09], [0.0, -2.35, 18.28], [1.77, -4.96, 7.1], [1.76, -1.65, 7.47], [3.51, -3.59, 9.78], [-5.25, -6.51, 10.17], [1.75, -2.18, 12.38], [3.5, -5.09, 12.82], [-5.2, -7.15, 15.02], [1.65, -3.83, 15.47], [3.32, -5.67, 18.19], [-5.48, -8.66, 18.16], [0.02, -11.26, 7.1], [0.01, -7.95, 7.47], [1.76, -9.9, 9.78], [1.75, -6.51, 10.17], [0.0, -8.49, 12.38], [-7.0, -5.09, 12.82], [1.76, -7.04, 14.89], [-0.16, -10.19, 15.44], [-6.96, -5.44, 18.16], [1.33, -8.35, 17.71], [5.26, -4.96, 7.1], [-3.49, -7.95, 7.47], [-1.74, -9.9, 9.78], [-1.75, -6.51, 10.17], [-3.5, -8.49, 12.38], [7.0, -5.09, 12.82], [-1.69, -7.19, 15.11], [5.14, -3.82, 15.58], [6.91, -6.06, 17.69], [-1.86, -9.02, 18.53], [-0.8, -7.3, 33.22], [-0.56, -10.73, 32.98], [-5.7, -6.64, 33.06], [2.6, -2.8, 32.23], [0.31, -8.88, 31.26], [-0.01, -11.52, 30.86], [-5.33, -7.16, 30.62], [-2.14, -8.54, 30.38], [0.4, -9.03, 28.55], [-4.59, -8.19, 28.16], [-7.68, -6.91, 28.03], [-2.05, -8.66, 27.55], [-5.73, -6.55, 26.26], [-0.09, -8.3, 25.79], [-8.31, -6.01, 25.79], [2.62, -2.78, 25.52], [-5.71, -6.58, 23.55], [-0.6, -7.54, 23.34], [-0.15, -11.51, 23.36], [2.65, -2.83, 22.78], [1.87, -11.24, 21.69], [-4.14, -8.75, 21.0], [1.47, -1.16, 20.91], [-0.4, -11.18, 20.3], [2.11, -5.19, 33.22], [2.36, -8.63, 32.98], [-2.79, -4.54, 33.06], [-3.23, -7.0, 32.23], [3.23, -6.78, 31.26], [2.91, -9.41, 30.86], [-2.41, -5.05, 30.62], [0.78, -6.44, 30.38], [3.32, -6.92, 28.55], [-1.67, -6.08, 28.16], [-4.76, -4.81, 28.03], [0.87, -6.55, 27.55], [-2.81, -4.44, 26.26], [2.82, -6.2, 25.79], [-5.39, -3.9, 25.79], [-3.21, -6.98, 25.52], [-2.79, -4.47, 23.55], [2.32, -5.44, 23.34], [2.77, -9.42, 23.36], [-3.18, -7.02, 22.78], [4.78, -9.12, 21.69], [-1.23, -6.64, 20.98], [-4.36, -5.36, 20.9], [2.5, -9.07, 20.35], [-3.72, -9.4, 33.22], [5.28, -6.53, 32.98], [0.13, -2.43, 33.06], [-0.32, -4.9, 32.23], [6.15, -4.67, 31.26], [5.82, -7.31, 30.86], [0.5, -2.95, 30.62], [3.69, -4.33, 30.38], [6.24, -4.82, 28.55], [1.24, -3.98, 28.16], [-1.84, -2.71, 28.03], [3.78, -4.45, 27.55], [0.1, -2.34, 26.26], [-3.01, -10.41, 25.79], [-2.48, -1.8, 25.79], [-0.3, -4.88, 25.52], [0.12, -2.37, 23.56], [-3.52, -9.64, 23.36], [5.68, -7.3, 23.37], [-0.26, -4.92, 22.77], [7.69, -7.02, 21.7], [1.68, -4.53, 20.98], [-1.46, -3.25, 20.9], [5.4, -6.89, 20.38]], "relaxed_positions_A": [[-5.23, -4.96, 7.1], [3.51, -7.95, 7.47], [-3.48, -3.59, 9.78], [5.25, -6.51, 10.17], [3.5, -8.49, 12.38], [-3.5, -5.09, 12.82], [5.18, -7.14, 15.08], [3.43, -10.04, 15.5], [-3.52, -5.97, 17.75], [-3.79, -2.72, 18.37], [-1.73, -4.96, 7.1], [-1.74, -1.65, 7.47], [0.01, -3.59, 9.78], [-0.0, -0.2, 10.17], [-1.75, -2.18, 12.38], [0.0, -5.09, 12.82], [0.03, -0.84, 15.02], [-1.88, -3.76, 15.51], [-0.2, -5.47, 17.92], [-0.02, -2.24, 18.14], [1.77, -4.96, 7.1], [1.76, -1.65, 7.47], [3.51, -3.59, 9.78], [-5.25, -6.51, 10.17], [1.75, -2.18, 12.38], [3.5, -5.09, 12.82], [-5.25, -7.09, 15.0], [1.66, -3.75, 15.48], [3.42, -5.66, 17.91], [-5.43, -8.65, 18.04], [0.02, -11.26, 7.1], [0.01, -7.95, 7.47], [1.76, -9.9, 9.78], [1.75, -6.51, 10.17], [0.0, -8.49, 12.38], [-7.0, -5.09, 12.82], [1.74, -7.01, 14.9], [-0.08, -10.18, 15.47], [-7.0, -5.45, 17.99], [1.33, -8.32, 17.75], [5.26, -4.96, 7.1], [-3.49, -7.95, 7.47], [-1.74, -9.9, 9.78], [-1.75, -6.51, 10.17], [-3.5, -8.49, 12.38], [7.0, -5.09, 12.82], [-1.69, -7.17, 15.04], [5.21, -3.75, 15.48], [6.88, -5.92, 17.69], [-1.88, -8.93, 18.34], [-0.78, -7.31, 33.17], [-0.53, -10.75, 32.92], [-5.68, -6.65, 33.01], [2.62, -2.81, 32.17], [0.34, -8.89, 31.21], [0.01, -11.53, 30.8], [-5.31, -7.17, 30.56], [-2.12, -8.55, 30.32], [0.43, -9.04, 28.5], [-4.57, -8.2, 28.11], [-7.65, -6.93, 27.97], [-2.03, -8.67, 27.49], [-5.7, -6.56, 26.21], [-0.07, -8.32, 25.74], [-8.28, -6.02, 25.74], [2.64, -2.79, 25.46], [-5.7, -6.57, 23.49], [-0.59, -7.52, 23.17], [-0.13, -11.51, 23.3], [2.64, -2.79, 22.7], [1.86, -11.24, 21.6], [-4.11, -8.76, 20.93], [1.48, -1.15, 20.81], [-0.44, -11.13, 20.29], [2.13, -5.21, 33.17], [2.38, -8.65, 32.92], [-2.76, -4.55, 33.01], [-3.21, -7.02, 32.17], [3.25, -6.79, 31.21], [2.93, -9.43, 30.8], [-2.39, -5.07, 30.56], [0.8, -6.45, 30.32], [3.34, -6.94, 28.5], [-1.65, -6.1, 28.11], [-4.74, -4.82, 27.97], [0.89, -6.57, 27.49], [-2.79, -4.46, 26.21], [2.85, -6.22, 25.74], [-5.37, -3.92, 25.74], [-3.19, -7.0, 25.46], [-2.78, -4.47, 23.48], [2.33, -5.44, 23.15], [2.8, -9.43, 23.29], [-3.2, -6.99, 22.7], [4.79, -9.11, 21.6], [-1.23, -6.63, 20.92], [-4.37, -5.35, 20.78], [2.43, -8.98, 20.41], [-3.7, -9.41, 33.17], [5.3, -6.54, 32.92], [0.15, -2.45, 33.01], [-0.29, -4.91, 32.17], [6.17, -4.69, 31.21], [5.85, -7.33, 30.8], [0.53, -2.97, 30.56], [3.72, -4.35, 30.32], [6.26, -4.84, 28.5], [1.26, -4.0, 28.11], [-1.82, -2.72, 27.97], [3.81, -4.47, 27.49], [0.13, -2.36, 26.21], [-2.98, -10.42, 25.74], [-2.45, -1.82, 25.74], [-0.27, -4.9, 25.46], [0.14, -2.36, 23.5], [-3.5, -9.64, 23.2], [5.7, -7.31, 23.31], [-0.26, -4.87, 22.7], [7.7, -7.0, 21.62], [1.7, -4.54, 20.91], [-1.44, -3.23, 20.79], [5.38, -6.79, 20.41]], "largest_force_eV_per_A": 0.072}, "run_times": ["structure search with the learned potential PET-MAD and D3 (122 atoms): 140 s on 16 vCPUs (Intel Xeon).", "r²SCAN+rVV10 relaxation of a slab in our DFT code, 5 runs (50 to 122 atoms): 97 to 360 s each on 16 vCPUs (Intel Xeon).", "r²SCAN+rVV10 single point of a slab in our DFT code, 5 runs (50 to 122 atoms): 58 to 302 s each on 16 vCPUs (Intel Xeon)."]}